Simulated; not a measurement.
{"formula": "Dy5Si3B", "space_group": "P6_3/mcm", "property": "plasma frequency and Fermi velocity", "method": {"name": "r²SCAN", "program": "Our DFT code and BoltzTraP2 26.3.1", "known_error": "In our tests on 28 metals, its plasma frequencies missed the measured ones by 13% in the median and were mostly too high, most of all in the magnets Fe and FeSn, at 1.7 and 2.6 times the measured."}, "notes": ["BoltzTraP2 interpolated the bands from 15609 irreducible k-points. The sums over the Fermi surface are at 300 K, without spin–orbit coupling. The plasma frequency is Drude's, unscreened. All electrons are taken to have one mean free path λ, which isn't calculated. Correlations that make electrons heavier are left out.", "The remaining notes are on the crystal's structure and ground state.", "Dy is calculated as trivalent, with its 4f electrons held in the core, so their moment and levels are left out. Its PAW file is pslibrary's, regenerated with an added f projector that was set by agreement with VASP."], "values": {"plasma_frequency_eV": 2.25, "rms_fermi_velocity_1e5_m_per_s": 2.4, "resistivity_times_mean_free_path_1e-16_ohm_m2": 25.3, "lowest_plasma_frequency_eV": 1.64, "highest_plasma_frequency_eV": 3.13, "resistivity_times_mean_free_path_along_best_axis_1e-16_ohm_m2": 13.1, "resistivity_times_mean_free_path_along_worst_axis_1e-16_ohm_m2": 47.2}, "structure": {"cell": {"a": 8.525, "c": 6.353}, "sites": [["Dy", "4d", "1/3", "2/3", 0], ["Dy", "6g", 0.239, 0, 0.25], ["Si", "6g", 0.6003, 0, 0.25], ["B", "2b", 0, 0, 0]], "relaxed_in": "r²SCAN", "starting_structure": "a calculated one from the Materials Project"}, "ground_state": {"method": "r²SCAN", "program": "our DFT code", "energy_above_hull_meV_per_atom": 163, "magnetic_order_without_4f_moments": "none"}, "notes_on_the_results": {"notes": ["The plasma frequency is 1.64 eV in the ab plane and 3.13 along c, with a root mean square of 2.25. On their own k-mesh, these sums have 0.74 states per eV and atom at the Fermi level.", "The resistivity times λ is 47.2 × 10⁻¹⁶ Ω m² in the ab plane and 13.1 along c, with a harmonic mean of 25.3."]}, "run_times": {"this_property": ["Our DFT code, r²SCAN single point with band energies, 29 runs (18 atoms, 150 k-points): from 10 s (bands at 35 k-points) to 92 s (bands at 1,419 k-points) on 16 vCPUs (AMD EPYC), summing to 25 min.", "BoltzTraP2, band interpolation and Boltzmann transport, 6 runs (18 atoms, 9 bands): from 2 s (35 irreducible k-points) to 44 s (2,112 irreducible k-points) on 4 vCPUs, summing to 61 s.", "BoltzTraP2, band interpolation and Boltzmann transport, 2 runs (18 atoms, 9 bands): 3.1 min (5,520 irreducible k-points) and 32 min (15,609 irreducible k-points) on 32 vCPUs (Intel Xeon).", "Together these used 25 vCPU-hours."]}}